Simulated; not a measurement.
{"formula": "SrCu4Ag8", "space_group": "I4/mmm", "property": "orbital make-up of the electronic states", "method": {"name": "r²SCAN, with Löwdin's projections of the states", "program": "our DFT code", "known_error": "In our tests on 61 crystals, our DFT code and VASP agreed within 0.05 eV on a centre and 1 point on a share nine times in ten, but another choice of orbitals often changes a share by 10 to 60% of itself, and typically moves a centre by 0.1 eV, or by 0.3 for an early metal's d and 0.7 for a metal's p."}, "notes": ["Our DFT code projects the states on free atoms' orbitals, made orthogonal by Löwdin's method, and our own script averages over energy, so counts and shares are approximate.", "A shell's centre is the mean energy of the middle 80% of its filled states, over all its element's atoms, and its marks are the means around their 10% and 90% points. Its count includes its share of the bonds, so a formally empty shell has one too.", "Energies are from the Fermi level, and states are counted down to −12 eV. A shell may have gaps between its marks, so its centre is a mean and needn't be a level. Weight in a distant band can pull a mark far out, and the centre too.", "Densities of states are of both spins, and are converged to about 5%, except beside narrow peaks and in dips. Those at the Fermi level are averaged over about 0.1 eV, so beside a steep edge they take in its tail.", "The empty d shell of Sr is projected on for the shares, and not for the counts.", "The d shell of Sr is wide enough to take in part of the neighbours' states, so its weight at the Fermi level can be too high."], "caution": "Some of these results are doubtful; see the notes after them.", "structure": {"cell": {"a": 9.251, "c": 5.167}, "sites": [["Sr", "2a", 0, 0, 0], ["Cu", "8f", 0.25, 0.25, 0.25], ["Ag", "8i", 0.3495, 0, 0], ["Ag", "8j", 0.2769, 0.5, 0]], "relaxed_in": "r²SCAN", "starting_structure": "a calculated one from the Alexandria database"}, "values": {"filled_shells": {"Cu 3d": {"electrons_per_atom": 9.8, "centre_eV": -2.62, "lower_mark_eV": -4.0, "upper_mark_eV": -2.0}, "Ag 4d": {"electrons_per_atom": 9.9, "centre_eV": -4.99, "lower_mark_eV": -6.1, "upper_mark_eV": -3.5}}, "states_at_the_fermi_level_per_eV_per_atom": 0.29, "mean_states_per_eV_per_atom_in_ranges_from_the_fermi_level": {"−1.5 to 0 eV": 0.28, "−0.3 to 0 eV": 0.28, "0 to 0.3 eV": 0.29, "0 to 1.5 eV": 0.32}, "shares_at_the_fermi_level_percent": {"Sr 4d": 11, "Cu 3d": 10, "Ag 4d": 8, "the rest": 71}, "states_at_the_fermi_level_per_eV_per_atom_of_its_element": {"Sr 4d": 0.43, "Cu 3d": 0.093, "Ag 4d": 0.038}}, "ground_state": {"method": "r²SCAN", "program": "our DFT code", "energy_above_hull_meV_per_atom": 51, "magnetic_order": "none"}, "notes_on_the_results": {"notes": ["Within 1.5 eV of the Fermi level the density of states, per eV and atom and averaged over about 0.1 eV, is highest (0.36) at the upper end of that range. Within 1.5 eV of the Fermi level it is lowest (0.24) at −1.30 eV.", "The rest of the states lies in shells that aren't named, such as most elements' outer s, or in no orbital, as between the atoms. At the Fermi level it is so large that the named shells are a poor description. Most metals' empty p shells aren't projected on, so their neighbours' counts and shares take in part of that weight."]}, "run_times": {"this_property": ["Our DFT code, r²SCAN single point with density of states, 2 runs (13 atoms, 8×8×8 k-mesh, 15×15×15 k-mesh for the density of states): 69 s to 1.8 min each on 16 vCPUs (Intel Xeon).", "Of these, the runs added for the analysis of the shells (methods run: r²SCAN) used 28 vCPU-minutes.", "Of these, the runs added for the analysis of the Fermi level (methods run: r²SCAN) used 18 vCPU-minutes.", "A calculation may also rest on runs that weren't added for it."]}}